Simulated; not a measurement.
{"formula": "LiNbOsAl", "space_group": "F-43m", "property": "Mössbauer parameters", "of": {"nucleus": "189Os"}, "method": {"name": "r²SCAN", "program": "dft", "known_error": "In our tests its isomer shifts missed 5 measured ones by 0.18 mm/s on average, of a range of 5.3."}, "notes": ["The parameters are for atoms at rest. They are calculated with harder PAW data than usual. Velocities are for the γ ray of 36.2 keV.", "The isomer shift is against a source of ¹⁸⁹Ir, from the density at the nucleus by a straight line that is fitted to the measured shifts of 5 sites. So few sites, none of them in an alloy, make the known error itself unsure, and three of them are complex ions, which we calculated in salts of our own choice.", "The values leave out spin–orbit coupling."], "values": {"sites": {"Os": {"isomer_shift_mm_per_s": -1.24, "quadrupole_coupling_mm_per_s": 0}}}, "structure": {"cell": {"a": 6.152}, "sites": [["Li", "4a", 0, 0, 0], ["Nb", "4c", 0.25, 0.25, 0.25], ["Os", "4b", 0.5, 0.5, 0.5], ["Al", "4d", 0.75, 0.75, 0.75]], "relaxed_in": "r²SCAN", "starting_structure": "a calculated one from the Open Quantum Materials Database"}, "ground_state": {"method": "r²SCAN", "program": "dft", "energy_above_hull_meV_per_atom": 0, "magnetic_order": "none"}, "notes_on_the_results": {"notes": ["By Löwdin's projections, Os's d orbitals hold 7.15 electrons. These counts move charge from anions to cations, so they compare only between sites with like neighbours, and to about 0.03 electron."]}, "run_times": {"this_property": ["r²SCAN single point with electric field gradients, 2 runs (4 atoms, 800 eV cutoff): 30 s (19×19×19 k-mesh) and 62 s (26×26×26 k-mesh) on 4 vCPUs (Intel Xeon).", "r²SCAN single point (4 atoms, 15×15×15 k-mesh): 13 s on 4 vCPUs (Intel Xeon).", "Together these used 7.0 vCPU-minutes."]}}